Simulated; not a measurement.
{"formula": "Sc6AsP5", "space_group": "C2/m", "property": "Bader charges", "method": {"name": "r²SCAN, with Bader's analysis of the density", "program": "our DFT code", "known_error": "In our tests on over 100 crystals, our DFT code's and VASP's mean charges of an element differed by 0.01 e in the median, and by about 0.3 e at most, in perchlorates, where our DFT code's match a calculation with all the electrons."}, "notes": ["A Bader charge is not an oxidation state: in a salt it's usually smaller, and in an alloy it also counts how the atoms share the space.", "Our own script averages the atoms' charges, and gives any maximum of the density on a bond between two like atoms of a non-metal or metalloid to those atoms.", "Electrons between the atoms, as in an electride, count as an atom's unless the density has a maximum there."], "structure": {"cell": {"a": 6.545, "b": 11.336, "c": 6.545, "beta": 109.49}, "sites": [["Sc", "4i", 0.254, 0, 0.7479], ["Sc", "8j", 0.2468, 0.331, 0.7474], ["As", "2a", 0, 0, 0], ["P", "2d", 0, 0.5, 0.5], ["P", "4g", 0, 0.3332, 0], ["P", "4h", 0, 0.1656, 0.5]], "relaxed_in": "r²SCAN", "starting_structure": "a calculated one from the Alexandria database"}, "values": {"mean_charges_e": {"Sc": 1.71, "As": -1.62, "P": -1.72}, "mean_basin_volumes_Å3": {"Sc": 10.6, "As": 28.6, "P": 27.3}}, "ground_state": {"method": "r²SCAN", "program": "our DFT code", "energy_above_hull_meV_per_atom": 3, "magnetic_order": "none"}, "run_times": {"this_property": ["Our DFT code, r²SCAN single point with Bader charges (12 atoms, 448 k-points): 18 s on 16 vCPUs (AMD EPYC)."]}}